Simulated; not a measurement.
{"formula": "C10H10BiN11", "space_group": "Cmc2_1", "property": "electric field gradients and quadrupole couplings", "method": {"name": "r²SCAN+rVV10", "program": "dft", "known_error": "In our tests on 74 crystals, 83 quadrupole couplings of various elements lay typically 10% from the measured ones, and within 25% four times in five, though small ones can be far off."}, "notes": ["The gradients are for atoms at rest. Vzz is the tensor's principal value of largest size. A coupling is the size of eQVzz/h, for the isotope's tabulated quadrupole moment Q (Stone, IAEA, INDC(NDS)-0833, 2021, and for Bi arXiv:2503.19488). A site's number counts its element's sites in the structure's order. The gradients are calculated with harder PAW data than usual, which can change the gradients at elements other than Bi by about a tenth.", "Spin–orbit coupling is left out, which can move the gradients at and beside Bi. In our tests it moved some heavy elements' by next to nothing, and Bi's in Bi₂Se₃ by over half.", "Our tests had no ²H, and no ¹⁴N in a molecule. Where water or a CH₃, NH₃ or NH₄ group turns, a measured coupling is an average, and can be far smaller.", "The remaining notes are on the crystal's structure and ground state.", "r²SCAN makes azides too stable beside N₂. So an azide can seem stable though the real one would release energy by giving off N₂.", "Without spin–orbit coupling, the gap in r²SCAN+rVV10 of a compound of Pb, Bi or Po can be far wider than the real one, as it is in PbTe and Bi₂Te₃.", "With spin–orbit coupling a gap in r²SCAN+rVV10 is usually too narrow, so it needn't be nearer the real one than the gap without."], "values": {"sites": {"Bi": {"Vzz_1e21_V_per_m2": -15.2, "asymmetry": 0.29, "Vzz_axis": "at 22° to its shortest bond (to N)", "isotope": "209Bi", "quadrupole_coupling_size_MHz": 155, "highest_NQR_line_MHz": 25.7}, "C1": {"Vzz_1e21_V_per_m2": 3.93, "asymmetry": 0.59}, "C2": {"Vzz_1e21_V_per_m2": 3.73, "asymmetry": 0.61}, "C3": {"Vzz_1e21_V_per_m2": 3.65, "asymmetry": 0.08}, "C4": {"Vzz_1e21_V_per_m2": 3.76, "asymmetry": 0.02}, "C5": {"Vzz_1e21_V_per_m2": 4.71, "asymmetry": 0.01}, "N1": {"Vzz_1e21_V_per_m2": 6.61, "asymmetry": 0.47, "isotope": "14N", "quadrupole_coupling_size_MHz": 3.27, "highest_NQR_line_MHz": 2.84}, "N2": {"Vzz_1e21_V_per_m2": -1.27, "asymmetry": 0.07, "isotope": "14N", "quadrupole_coupling_size_MHz": 0.626, "highest_NQR_line_MHz": 0.481}, "N3": {"Vzz_1e21_V_per_m2": -1.78, "asymmetry": 0.72, "isotope": "14N", "quadrupole_coupling_size_MHz": 0.882, "highest_NQR_line_MHz": 0.82}, "N4": {"Vzz_1e21_V_per_m2": 6.35, "asymmetry": 0.41, "isotope": "14N", "quadrupole_coupling_size_MHz": 3.14, "highest_NQR_line_MHz": 2.67}, "N5": {"Vzz_1e21_V_per_m2": -7.2, "asymmetry": 0.21, "isotope": "14N", "quadrupole_coupling_size_MHz": 3.56, "highest_NQR_line_MHz": 2.86}, "N6": {"Vzz_1e21_V_per_m2": -1.2, "asymmetry": 0.06, "isotope": "14N", "quadrupole_coupling_size_MHz": 0.593, "highest_NQR_line_MHz": 0.453}, "N7": {"Vzz_1e21_V_per_m2": -1.9, "asymmetry": 0.57, "isotope": "14N", "quadrupole_coupling_size_MHz": 0.937, "highest_NQR_line_MHz": 0.836}, "H1": {"Vzz_1e21_V_per_m2": 2.61, "asymmetry": 0.1, "isotope": "2H", "quadrupole_coupling_size_MHz": 0.18, "highest_NQR_line_MHz": 0.14}, "H2": {"Vzz_1e21_V_per_m2": 2.66, "asymmetry": 0.07, "isotope": "2H", "quadrupole_coupling_size_MHz": 0.184, "highest_NQR_line_MHz": 0.141}, "H3": {"Vzz_1e21_V_per_m2": 2.81, "asymmetry": 0.06, "isotope": "2H", "quadrupole_coupling_size_MHz": 0.194, "highest_NQR_line_MHz": 0.148}, "H4": {"Vzz_1e21_V_per_m2": 2.78, "asymmetry": 0.04, "isotope": "2H", "quadrupole_coupling_size_MHz": 0.192, "highest_NQR_line_MHz": 0.146}, "H5": {"Vzz_1e21_V_per_m2": 2.67, "asymmetry": 0.02, "isotope": "2H", "quadrupole_coupling_size_MHz": 0.185, "highest_NQR_line_MHz": 0.139}}}, "structure": {"cell": {"a": 21.804, "b": 10.509, "c": 6.215}, "sites": [["Bi", "4a", 0, 0.1356, 0.0114], ["C", "8b", 0.1076, 0.3088, 0.2732], ["C", "8b", 0.1466, 0.2693, 0.9347], ["C", "8b", 0.1609, 0.3703, 0.336], ["C", "8b", 0.2015, 0.3286, 0.9853], ["C", "8b", 0.2088, 0.3804, 0.1897], ["N", "4a", 0, 0.2605, 0.705], ["N", "4a", 0, 0.3743, 0.7362], ["N", "4a", 0, 0.4829, 0.7556], ["N", "8b", 0.0652, 0.0062, 0.8066], ["N", "8b", 0.1007, 0.2596, 0.0764], ["N", "8b", 0.115, 0.0209, 0.3766], ["N", "8b", 0.1628, 0.0489, 0.4377], ["H", "8b", 0.0695, 0.2971, 0.384], ["H", "8b", 0.1386, 0.2273, 0.7773], ["H", "8b", 0.1644, 0.4091, 0.4968], ["H", "8b", 0.238, 0.3349, 0.8678], ["H", "8b", 0.2513, 0.4277, 0.233]], "relaxed_in": "r²SCAN+rVV10", "starting_structure": "a measured one from the Crystallography Open Database"}, "ground_state": {"method": "r²SCAN+rVV10", "program": "dft", "energy_above_hull_meV_per_atom": 345, "magnetic_order": "none"}, "notes_on_the_results": {"notes": ["By Löwdin's projections, Bi's p orbital along the axis of Vzz holds 0.60 electrons, and the two across it 0.55 each on average. These counts move charge from anions to cations, so they compare only between sites with like neighbours, and to about 0.03 electron. In our tests an imbalance of under 0.2 electron followed the gradient poorly."]}, "run_times": {"this_property": ["r²SCAN+rVV10 single point with electric field gradients (64 atoms, 60 k-points, 800 eV cutoff): 80 s on 16 vCPUs (AMD EPYC).", "r²SCAN+rVV10 single point (64 atoms, 60 k-points): 47 s on 16 vCPUs (AMD EPYC).", "Together these used 34 vCPU-minutes."]}}